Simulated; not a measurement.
{"formula": "Mg5Pd2Sn4", "space_group": "Pbam", "property": "Mössbauer parameters", "of": {"nucleus": "119Sn"}, "method": {"name": "r²SCAN", "program": "dft", "known_error": "In our tests its isomer shifts missed 27 measured ones by 0.12 mm/s on average, and its splittings were typically a quarter off, and too large for tin(II)."}, "notes": ["The parameters are for atoms at rest. Velocities are for the γ ray of 23.87 keV. The splitting has the sign of eQVzz, for the excited level's tabulated quadrupole moment Q of −132 mb (Stone, IAEA, INDC(NDS)-0833, 2021). A site's number counts its element's sites in the structure's order.", "The isomer shift is against CaSnO₃ or SnO₂, from the density at the nucleus by a straight line that is fitted to the measured shifts of 27 sites. How well it ranks similar crystals hasn't been tested.", "Spin–orbit coupling is left out, which can move the gradients at and beside Sn. In our tests it moved some heavy elements' by next to nothing, and Bi's in Bi₂Se₃ by over half.", "The remaining notes are on the crystal's structure and ground state.", "r²SCAN puts grey tin, the reference for Sn, about 0.1 eV per atom too far below white tin, the metal (against the real difference in Mehl et al., arXiv:2010.07168). So a metal's formation energy can be about 0.1 eV too high for each Sn atom, as our fit to measured intermetallics also finds, with a wide scatter. That changes its energy above the hull only where elemental Sn is a competing phase."], "structure": {"cell": {"a": 7.78, "b": 17.149, "c": 3.393}, "sites": [["Mg", "2a", 0, 0, 0], ["Mg", "4g", 0.122, 0.4169, 0], ["Mg", "4g", 0.2253, 0.2208, 0], ["Pd", "4h", 0.0088, 0.3043, 0.5], ["Sn", "4h", 0.093, 0.8491, 0.5], ["Sn", "4h", 0.2039, 0.5659, 0.5]], "relaxed_in": "r²SCAN", "starting_structure": "a calculated one from the Alexandria database"}, "values": {"sites": {"Sn1": {"isomer_shift_mm_per_s": 2.24, "quadrupole_splitting_mm_per_s": 1.17, "Vzz_1e21_V_per_m2": -13.9, "asymmetry": 0.32, "Vzz_axis": "towards a neighbouring Pd"}, "Sn2": {"isomer_shift_mm_per_s": 2.29, "quadrupole_splitting_mm_per_s": 1.15, "Vzz_1e21_V_per_m2": -13.1, "asymmetry": 0.58, "Vzz_axis": "towards a neighbouring Pd"}}, "mean_isomer_shift_mm_per_s": 2.27}, "ground_state": {"method": "r²SCAN", "program": "dft", "energy_above_hull_meV_per_atom": 62, "magnetic_order": "none"}, "notes_on_the_results": {"notes": ["By Löwdin's projections, Sn1's valence shell holds 1.71 s and 3.39 p electrons, of which the p orbital along the axis of Vzz holds 1.28 electrons, and the two across it 1.05 each on average; Sn2's valence shell holds 1.73 s and 3.42 p electrons, of which the p orbital along the axis of Vzz holds 1.29 electrons, and the two across it 1.06 each on average. These counts move charge from anions to cations, so they compare only between sites with like neighbours, and to about 0.03 electron. In our tests such counts followed large changes of a gradient, but not always those of about 10%. In a few test crystals an s electron was worth about +3.6 mm/s of shift, and a p electron −0.4."]}, "run_times": {"this_property": ["r²SCAN single point with electric field gradients, 2 runs (22 atoms): 37 s (200 k-points) and 60 s (450 k-points) on 16 vCPUs (Intel Xeon).", "r²SCAN single point (22 atoms, 200 k-points): 37 s on 16 vCPUs (Intel Xeon).", "Together these used 36 vCPU-minutes."]}}